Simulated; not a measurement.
{"formula": "CaIrAsO6", "space_group": "P-31c", "property": "orbital make-up of the electronic states", "method": {"name": "r²SCAN, with Löwdin's projections of the states", "program": "our DFT code", "known_error": "In our tests on 61 crystals, our DFT code and VASP agreed within 0.05 eV on a centre and 1 point on a share nine times in ten, but another choice of orbitals often changes a share by 10 to 60% of itself, and typically moves a centre by 0.1 eV, or by 0.3 for an early metal's d and 0.7 for a metal's p."}, "notes": ["Our DFT code projects the states on free atoms' orbitals, made orthogonal by Löwdin's method, and our own script averages over energy, so counts and shares are approximate.", "A shell's centre is the mean energy of the middle 80% of its filled states, over all its element's atoms, and its marks are the means around their 10% and 90% points. Its count includes its share of the bonds, so a formally empty shell has one too.", "What a shell has below the lowest energy that is counted, as in the 2s bands of N, O and F, is left out, so its count can be short.", "Energies are from the valence-band top, and states are counted down to −12 eV, or −17 for As 4s. A shell may have gaps between its marks, so its centre is a mean and needn't be a level. Weight in a distant band can pull a mark far out, and the centre too.", "The shares of the highest filled and the lowest empty state are means over any states that are degenerate with them. Those within 0.3 eV can differ, since a flatter band nearby can outweigh that state.", "The rest of the states lies in shells that aren't named, such as most elements' outer s, or in no orbital, as between the atoms. Most metals' empty p shells aren't projected on, so their neighbours' counts and shares take in part of that weight.", "The empty d shell of Ca is projected on for the shares, and not for the counts.", "The d shell of Ca is wide enough to take in part of the neighbours' states, so its weight in the filled states can be too high.", "These states are calculated without spin–orbit coupling, which would split Ir 5d, and could mix or swap the make-up of the band edges.", "The remaining notes are on the crystal's structure and ground state.", "With spin–orbit coupling a gap in r²SCAN is usually too narrow, so it needn't be nearer the real one than the gap without.", "The magnetic orders were compared without spin–orbit coupling, which is strong on Ir, and can change which is lowest.", "r²SCAN can choose the wrong magnetic order, or give one to a crystal that really has none."], "caution": "The crystal's structure or ground state is in some doubt; see the notes after the results.", "structure": {"cell": {"a": 5.041, "c": 10.016}, "sites": [["Ca", "2b", 0, 0, 0], ["Ir", "2c", "1/3", "2/3", 0.25], ["As", "2d", "2/3", "1/3", 0.25], ["O", "12i", 0.017, 0.3803, 0.6464]], "relaxed_in": "r²SCAN", "starting_structure": "a calculated one from the Alexandria database"}, "values": {"filled_shells": {"Ir 5d": {"electrons_per_atom": 6.3, "centre_eV": -4.51, "lower_mark_eV": -7.7, "upper_mark_eV": -0.6}, "As 4s": {"electrons_per_atom": 0.7, "centre_eV": -10.27, "lower_mark_eV": -10.8, "upper_mark_eV": -5.1}, "As 4p": {"electrons_per_atom": 1.1, "centre_eV": -6.76, "lower_mark_eV": -7.9, "upper_mark_eV": -3.7}, "O 2p": {"electrons_per_atom": 4.9, "centre_eV": -4.15, "lower_mark_eV": -7.4, "upper_mark_eV": -1.8}}, "shares_within_0.3_eV_of_the_valence_band_top_percent": {"Ir 5d": 51, "O 2p": 45, "As 4p": 1, "As 4s": 1, "Ca 3d": 1, "the rest": 2}, "shares_within_0.3_eV_of_the_conduction_band_bottom_percent": {"Ir 5d": 54, "O 2p": 42, "Ca 3d": 1, "As 4p": 1, "As 4s": 1, "the rest": 2}, "shares_of_the_highest_filled_state_percent": {"O 2p": 49, "Ir 5d": 48, "As 4p": 1, "the rest": 1}, "shares_of_the_lowest_empty_state_percent": {"Ir 5d": 54, "O 2p": 39, "As 4s": 2, "Ca 3d": 1, "As 4p": 1, "the rest": 2}}, "ground_state": {"method": "r²SCAN", "program": "our DFT code", "energy_above_hull_meV_per_atom": 50, "magnetic_order": "antiferromagnetic", "kind_of_order_is_decided_in_this_method": false}, "notes_on_the_results": {"notes": ["The remaining notes are on the crystal's structure and ground state.", "The magnetic order is undecided, since the lowest states are too close to rank with confidence.", "Without a U, the gap in r²SCAN of a compound with moments on an open d shell can be several times too narrow.", "By the formula's charges, its Ir has four 5d electrons, and in an octahedron spin–orbit coupling usually leaves such an ion with no moment (J = 0). So the real crystal may well have no moments on Ir, and no order of them. In our tests K₂OsBr₆ and Ba₂YIrO₆ kept their moments even with the coupling, though both are really non-magnetic (Warzanowski et al., doi:10.1103/PhysRevB.108.125120, 2023; and Hammerath et al., arXiv:1707.06027, 2017)."]}, "run_times": {"this_property": ["Our DFT code, r²SCAN single point with density of states, 2 runs (18 atoms, 147 k-points, 1,014-point k-mesh for the density of states, spin-polarised): 57 to 61 s each on 16 vCPUs (AMD EPYC).", "Of these, the runs added for the analysis of the shells (methods run: r²SCAN) used 15 vCPU-minutes.", "Of these, the runs added for the analysis of the band edges (methods run: r²SCAN) used 16 vCPU-minutes.", "A calculation may also rest on runs that weren't added for it."]}}